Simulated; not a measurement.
{"formula": "CsDy2Cu3S5", "space_group": "Cmcm", "property": "band gap under pressure", "method": {"name": "r²SCAN, from cells of slightly less and more volume with the shape and atoms relaxed, at 0 K", "program": "our DFT code", "known_error": "In our tests of r²SCAN on nine mostly stiff crystals without moments, the gap's dE/d ln V was on average 1.0 eV from the measured one and its dE/dP 7 meV per GPa, though a soft crystal's error per GPa can be many times that; none of those tests used our PAW files with 4f in the core."}, "notes": ["With 4f held in the core, the band edges are those of the other electrons, and the real crystal may have a 4f level between them.", "The remaining notes are on the crystal's structure and ground state.", "Dy is calculated as trivalent, with its 4f electrons held in the core, so their moment and levels are left out. Its PAW file is pslibrary's, regenerated with an added f projector that was set by agreement with VASP.", "r²SCAN puts Cu's and Ag's filled d levels too high, so such a compound's gap is typically 0.6 to 1.1 eV too narrow, and can close."], "caution": "Some of these results are doubtful; see the notes after them.", "structure": {"cell": {"a": 3.949, "b": 14.008, "c": 16.821}, "sites": [["Cs", "4c", 0, 0.0629, 0.25], ["Dy", "8f", 0, 0.1926, 0.5917], ["Cu", "4c", 0, 0.3421, 0.25], ["Cu", "8f", 0, 0.4168, 0.5356], ["S", "4c", 0, 0.7698, 0.25], ["S", "8f", 0, 0.1683, 0.0679], ["S", "8f", 0, 0.4379, 0.1076]], "relaxed_in": "r²SCAN", "starting_structure": "a measured one from the Crystallography Open Database"}, "values": {"gap_slope_with_pressure_meV_per_GPa": -14.6, "gap_slope_with_log_volume_eV": 0.8, "least_direct_gap_slope_with_log_volume_eV": 0.8, "hydrostatic_bulk_modulus_GPa": 55.1}, "ground_state": {"method": "r²SCAN", "program": "our DFT code", "energy_above_hull_meV_per_atom": 0, "band_gap_eV": 1.72, "magnetic_order_without_4f_moments": "none"}, "notes_on_the_results": {"notes": ["With 2% less and more volume (steps of 0.02 in ln V), and the shape and atoms relaxed, the pressure changes by +1.17 and −1.03 GPa, which is a bulk modulus of 55.1 GPa. Each 1% of volume changes a by 0.28%, b by 0.30% and c by 0.42%.", "The r²SCAN gap changes by −14 meV when squeezed and by +18 meV when stretched, so dE/d ln V is 0.80 eV and dE/dP is −14.6 meV per GPa.", "The gap stays direct, so the least direct gap has nearly the same slope.", "Its elastic constants didn't settle whether the structure is mechanically stable, and these results are for it with its symmetry kept.", "A slope of under 1 eV in the volume is within the method's error, so even its sign is unsure."]}, "run_times": {"this_property": ["Our DFT code, r²SCAN relaxation in a fixed cell, 6 runs (22 atoms, 96 k-points): from 32 s (3 steps) to 75 s (4 steps) on 16 vCPUs, summing to 4.5 min.", "Our DFT code, r²SCAN single point with band energies, 3 runs (22 atoms, bands at 32 k-points): from 12 s (24 k-points) to 15 s (20 k-points) on 16 vCPUs (AMD EPYC), summing to 42 s.", "Together these used 83 vCPU-minutes."]}}